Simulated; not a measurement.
{"formula": "CaPbVCl6", "space_group": "P-31c", "property": "band gap", "method": {"name": "HSE06, without phonons or spin–orbit coupling, but for the values that name the coupling", "program": "dft", "known_error": "In our tests on 44 magnetic insulators of 3d metals, HSE06 missed the measured gap, mostly an edge of absorption, by 0.7 eV on average, and was usually too wide."}, "notes": ["HSE06's band edges were sought on its k-mesh, at points where the ground state's bands lie at or near their edges, and where its own levels pointed to a narrower gap. So a place that symmetry doesn't fix is usually taken from those bands, and is only rough.", "Excitations within a partly filled d shell can absorb light far below this gap.", "That is with the moments along c, and is only an estimate, since a magnet's band edges may be other states in the two methods.", "Coordinates of k are in the reciprocal axes of the conventional cell.", "The remaining notes are on the crystal's structure and ground state.", "r²SCAN+U+rVV10 can choose the wrong magnetic order, or give one to a crystal that really has none."], "caution": "The crystal's structure or ground state is in some doubt; see the notes after the results.", "values": {"band_gap_eV": 3.61, "gap_type": "indirect, but nearly direct", "valence_top_at": "near k = (0.28, 0.17, 0.25)", "conduction_bottom_at": "M", "least_direct_gap_eV": 3.62, "least_direct_gap_at": "M", "band_gap_with_spin_orbit_eV": 2.86, "sizes_of_the_largest_moments_within_atomic_spheres_μB": {"V": 2.5}}, "structure": {"cell": {"a": 6.719, "c": 12.225}, "sites": [["Ca", "2c", "1/3", "2/3", 0.25], ["Pb", "2b", 0, 0, 0], ["V", "2d", "2/3", "1/3", 0.25], ["Cl", "12i", 0.0243, 0.3701, 0.631]], "relaxed_in": "r²SCAN+U+rVV10 (U = 1 eV on V)", "starting_structure": "a calculated one from the Alexandria database"}, "ground_state": {"method": "r²SCAN+U+rVV10", "program": "dft", "energy_above_hull_meV_per_atom": 39, "band_gap_eV": 2.82, "band_gap_with_spin_orbit_eV": 2.07, "magnetic_order": "antiferromagnetic", "kind_of_order_is_decided_in_this_method": false}, "notes_on_the_results": {"notes": ["At their nearest, the two edges' k-points lie 0.25 Å⁻¹ apart.", "The gap with spin–orbit coupling is HSE06's, less the 0.75 eV that the coupling takes from the gap in r²SCAN+U+rVV10 on this structure.", "The remaining notes are on the crystal's structure and ground state.", "The magnetic order is undecided, since the lowest states are too close to rank with confidence.", "The gap depends on the order: in r²SCAN+U+rVV10 and on the same k-points, another state, with a net moment of 3.0 μB per formula unit, has a gap that is 0.21 eV narrower."]}, "run_times": {"this_property": ["HSE06 single point with band energies (18 atoms, 18 k-points, bands at 3 k-points, spin-polarised): 43 s on 16 vCPUs (AMD EPYC)."]}}